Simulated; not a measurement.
{"formula": "CeRuSi2", "space_group": "P2_1/m", "property": "Mössbauer parameters", "of": {"nucleus": "99Ru"}, "method": {"name": "r²SCAN", "program": "dft", "known_error": "In our tests its isomer shifts missed 11 measured ones by 0.06 mm/s on average, of a range of 1.9."}, "notes": ["The parameters are for atoms at rest. Velocities are for the γ ray of 89.4 keV. The coupling is eQVzz, for the excited level's tabulated quadrupole moment Q of +231 mb (Stone, IAEA, INDC(NDS)-0833, 2021).", "The hyperfine field rests on the calculated magnetic order, leaves out its orbital and dipolar parts, which can be as large, and isn't given as a value. In our tests on two oxides, with parallel spins, it was 0.9 and 2.9 times the measured one.", "The isomer shift is against Ru metal, from the density at the nucleus by a straight line that is fitted to the measured shifts of 11 sites. Four of those are complex ions, which we calculated in salts of our own choice. We haven't compared this nucleus's calculated couplings with measured ones.", "Spin–orbit coupling is left out, which can move the gradients at and beside Ce. In our tests it moved some heavy elements' by next to nothing, and Bi's in Bi₂Se₃ by over half.", "The gradients are those of the magnetic state, whose order, uneven filling of the orbitals or slight distortion can give a site a gradient or an asymmetry that the structure's symmetry forbids.", "The remaining notes are on the crystal's structure and ground state.", "r²SCAN leaves the 4f electron of trivalent Ce at the Fermi level, which can make an insulator a metal. A partly filled 4f shell has several states in r²SCAN, and a calculation can end in one that is up to 0.1 eV per atom above the lowest.", "r²SCAN can give a metal moments that are too large, or that the real one lacks, and can choose the wrong order."], "structure": {"cell": {"a": 4.459, "b": 4.106, "c": 8.271, "beta": 102.77}, "sites": [["Ce", "2e", 0.0929, 0.25, 0.2021], ["Ru", "2e", 0.385, 0.25, 0.6126], ["Si", "2e", 0.4632, 0.25, 0.9086], ["Si", "2e", 0.8327, 0.25, 0.506]], "relaxed_in": "r²SCAN", "starting_structure": "a calculated one from the Materials Project"}, "values": {"sites": {"Ru": {"isomer_shift_mm_per_s": -0.24, "quadrupole_coupling_mm_per_s": -0.31, "Vzz_1e21_V_per_m2": -4.01, "asymmetry": 0.23, "Vzz_axis": "at 65° to its shortest bond (to Si)", "contact_hyperfine_field_T": null}}}, "ground_state": {"method": "r²SCAN", "program": "dft", "energy_above_hull_meV_per_atom": 0, "magnetic_order": "antiferromagnetic"}, "notes_on_the_results": {"notes": ["At Ru the calculation gives a contact hyperfine field of size 1.6 T.", "By Löwdin's projections, Ru's d orbitals hold 7.52 electrons, and dxy + dx²−y² − (dxz + dyz)/2 − dz² is −0.02, with z along the axis of Vzz. These counts move charge from anions to cations, so they compare only between sites with like neighbours, and to about 0.03 electron. A positive imbalance makes Vzz more positive, but uneven p orbitals, which aren't counted, often outweigh it."]}, "run_times": {"this_property": ["r²SCAN single point with electric field gradients, 2 runs (16 atoms, spin-polarised): 1.8 min (300 k-points) and 3.1 min (630 k-points) on 16 vCPUs (AMD EPYC).", "r²SCAN single point (16 atoms, 300 k-points, spin-polarised): 90 s on 16 vCPUs (AMD EPYC).", "Together these used 1.7 vCPU-hours."]}}